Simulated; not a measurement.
{"formula": "TaPd12Ga3", "space_group": "P4/mmm", "property": "relaxed structure and formation energy", "method": {"name": "r²SCAN", "program": "dft", "known_error": "On alloys and other crystals with few anions or none in our tests, it missed measured formation enthalpies by 0.05 eV per atom and volumes by 1.5% on average. Its competing phases and elements may have used any of our builds. Put on one zero, their energies agreed within 0.13 meV per atom in nine of ten, but about one magnetic run in fifty ended in another state."}, "notes": ["A learned potential took the relaxation's first steps, and DFT finished it. No distortion of lower symmetry was looked for, except any that an order of spins or orbitals brings, so the crystal may be unstable against one.", "The values with spin–orbit coupling rest on a further run, with no atom moved. All the others leave it out.", "The hull is built from a list of measured and predicted phases of these elements, in the same method. Most of those were relaxed by a learned potential and then loosely by DFT, which in a few left the potential's cell as it was.", "In our tests the cohesive energies of 22 transition metals missed by 0.4 eV per atom on average, and a compound carries its elements' errors in proportion.", "The states at the Fermi level are averaged over about 0.1 eV.", "A label such as Pd1 counts that element's sites, in the structure's order.", "The formation energy is relative to bcc Ta, fcc Pd (ferromagnetic in r²SCAN, unlike the real metal; the moments lower that metal by about 10 meV per Pd atom) and α-Ga.", "Our list of phases has no other structure of this formula, so none was compared."], "values": {"formation_energy_eV_per_atom": -0.497, "energy_above_hull_meV_per_atom": 29, "cohesive_energy_eV_per_atom": 4.6, "band_gap_eV": 0.0, "states_at_fermi_level_per_eV_per_atom": 0.53, "unenhanced_sommerfeld_coefficient_mJ_per_K2_per_mol_of_atoms": 1.26, "density_g_per_cm3": 11.67, "volume_Å3_per_atom": 14.82, "magnetic_order": "none", "formation_energy_with_spin_orbit_eV_per_atom": -0.494, "band_gap_with_spin_orbit_eV": 0.0, "states_at_fermi_level_with_spin_orbit_per_eV_per_atom": 0.53, "dimensions_of_bonding": 3, "is_polar": false, "nearest_neighbours_Å": {"Pd–Ga": 2.67, "Pd–Pd": 2.74, "Ta–Pd": 2.74}, "neighbours": {"Ta": "12 Pd (8 at 2.74 and 4 at 2.76 Å) [cuboctahedron]", "Pd1": "8 Pd at 2.74 Å and 4 Ta at 2.76 Å [cuboctahedron]", "Pd2 and Pd3": "8 Pd at 2.75 to 2.77 Å and 4 Ga at 2.76 to 2.77 Å [cuboctahedron]", "Pd4": "2 Ta at 2.74 Å, 8 Pd (2 at 2.74 and 6 at 2.76 Å) and 2 Ga at 2.87 Å [cuboctahedron]", "Pd5": "4 Ga (2 at 2.67 and 2 at 2.75 Å) and 8 Pd (2 at 2.75, 4 at 2.76 and 2 at 2.77 Å) [cuboctahedron]", "Ga1 and Ga2": "12 Pd at 2.67 to 2.87 Å [cuboctahedron]"}, "shortest_distances_of_other_pairs_Å": {"Ga–Ga": 3.75, "Ta–Ta": 3.91}, "lowest_mixture_of_other_formulas": [{"formula": "Pd2Ga", "space_group": "Pnma", "share_of_atoms": 0.469, "formation_energy_eV_per_atom": -0.645, "structure_is_from": "the Materials Project"}, {"formula": "TaPd8", "space_group": "I4/mmm", "share_of_atoms": 0.281, "formation_energy_eV_per_atom": -0.328, "structure_is_from": "OQMD"}, {"formula": "TaPd6Ga", "space_group": "P4/mmm", "share_of_atoms": 0.25, "formation_energy_eV_per_atom": -0.523, "structure_is_by_analogy": true}], "energy_above_that_mixture_meV_per_atom": 29}, "structure": {"cell": {"a": 3.907, "c": 15.538}, "sites": [["Ta", "1a", 0, 0, 0], ["Pd", "1c", 0.5, 0.5, 0], ["Pd", "1d", 0.5, 0.5, 0.5], ["Pd", "2h", 0.5, 0.5, 0.2492], ["Pd", "4i", 0, 0.5, 0.1235], ["Pd", "4i", 0, 0.5, 0.3755], ["Ga", "1b", 0, 0, 0.5], ["Ga", "2g", 0, 0, 0.2584]], "relaxed_in": "r²SCAN", "before_relaxation": {"source": "a calculated one from the Alexandria database", "space_group": "P4/mmm", "cell": {"a": 3.937, "c": 15.721}, "sites": [["Ta", "1a", 0, 0, 0], ["Pd", "1c", 0.5, 0.5, 0], ["Pd", "1d", 0.5, 0.5, 0.5], ["Pd", "2h", 0.5, 0.5, 0.2494], ["Pd", "4i", 0, 0.5, 0.1234], ["Pd", "4i", 0, 0.5, 0.3755], ["Ga", "1b", 0, 0, 0.5], ["Ga", "2g", 0, 0, 0.2572]]}}, "notes_on_the_results": {"notes": ["No lower state came from starting with parallel or opposed spins."]}, "run_times": {"relaxation_and_ground_state": ["The learned potential PET-MAD, first guess at the structure, which DFT may not use (16 atoms): 12 s on 4 vCPUs (Intel Xeon).", "r²SCAN single point, 3 runs (16 atoms): from 16 s (32 k-points, spin-polarised) to 20 s (196 k-points, light settings) on 4 vCPUs, summing to 52 s.", "r²SCAN single point, 9 runs: from 7 s to 32 s (both of those: 16 atoms, 243 k-points, spin-polarised, light settings) on 16 vCPUs, summing to 2.9 min.", "r²SCAN relaxation (16 atoms, 196 k-points, 5 steps): 15 s on 16 vCPUs (AMD EPYC).", "r²SCAN single point with band energies (16 atoms, 196 k-points, bands at 111 k-points): 14 s on 16 vCPUs (AMD EPYC).", "r²SCAN single point with density of states (16 atoms, 98 k-points, 784-point k-mesh for the density of states): 12 s on 16 vCPUs (Intel Xeon).", "r²SCAN+SOC single point with density of states (16 atoms, 98 k-points, 784-point k-mesh for the density of states): 37 s on 16 vCPUs (AMD EPYC).", "Together these used 71 vCPU-minutes."]}}